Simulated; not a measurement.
{"formula": "VPdPt2", "space_group": "I4/mmm", "property": "magnetic ordering temperature, exchange couplings and magnons", "method": {"name": "r²SCAN linear response, with a classical Monte Carlo", "program": "The DFT code and UppASD 6.0.2"}, "notes": ["The spins are turned slightly, with all the electrons free to relax, and the energy is mapped on E = −Σ J e·e over pairs of unit vectors, so a positive J favours parallel spins.", "The Curie–Weiss temperature is much rougher than an ordering temperature, and can have the wrong sign where couplings compete.", "A coupling's neighbours are the number of such pairs that an atom of its first site has, on average.", "The values leave out spin–orbit coupling.", "The remaining notes are on the crystal's structure and ground state.", "r²SCAN can give a metal moments that are too large, or that the real one lacks, and can choose the wrong order."], "caution": "Some of these results are doubtful; see the notes after them.", "structure": {"cell": {"a": 3.865, "c": 7.817}, "sites": [["V", "2a", 0, 0, 0], ["Pd", "2b", 0, 0, 0.5], ["Pt", "4d", 0, 0.5, 0.25]], "relaxed_in": "r²SCAN", "starting_structure": "a calculated one from the Open Quantum Materials Database"}, "values": {"neel_temperature_K": 361, "mean_field_temperature_K": 481, "curie_weiss_temperature_K": 82, "model_keeps_the_order": true, "magnon_bandwidth_meV": 355, "fastest_magnon_speed_km_per_s": 78, "mean_spins_with_what_they_induce_μB": {"V": 1.13}, "chief_couplings": [{"pair": "V–V", "distance_Å": 3.87, "neighbours": 4, "spins": "opposed", "J_meV": -10.1}, {"pair": "V–V", "distance_Å": 4.77, "neighbours": 8, "spins": "half opposed", "J_meV": -2.8}, {"pair": "V–V", "distance_Å": 5.47, "neighbours": 4, "spins": "parallel", "J_meV": 18.9}, {"pair": "V–V", "distance_Å": 7.25, "neighbours": 8, "spins": "parallel", "J_meV": -0.18}, {"pair": "V–V", "distance_Å": 7.25, "neighbours": 8, "spins": "opposed", "J_meV": -0.11}, {"pair": "V–V", "distance_Å": 7.73, "neighbours": 4, "spins": "parallel", "J_meV": -0.8}, {"pair": "V–V", "distance_Å": 7.82, "neighbours": 2, "spins": "parallel", "J_meV": 2.3}, {"pair": "V–V", "distance_Å": 10.93, "neighbours": 2, "spins": "parallel", "J_meV": 1.4}, {"pair": "V–V", "distance_Å": 10.93, "neighbours": 2, "spins": "parallel", "J_meV": 0.9}]}, "ground_state": {"method": "r²SCAN", "program": "dft", "energy_above_hull_meV_per_atom": 0, "magnetic_order": "antiferromagnetic"}, "notes_on_the_results": {"notes": ["In this calculation it is a metal.", "All of one atom's couplings add up to: V +123 meV. In such a sum each counts as positive where it favours this order. The model fades them out between 12 and 24 Å, and each sum is of the faded ones, though the chief couplings are given whole. In the model, parallel spins lie 52 meV per spin above this order, with the structure held.", "In the model this order is stable against every small turn, so no spiral, canting or other order lies lower. But the DFT code, with all the couplings that its k-mesh gives and none faded out, warned that the order is unstable. So it is doubtful that the order holds, though the model keeps it.", "Moments this small change their size as they turn, which the model leaves out, so the temperatures may be wrong by a factor of two or more.", "The magnons are from linear spin-wave theory without anisotropy. The long waves' speed in the slowest direction couldn't be settled. The higher magnons would be broadened by the electrons' spin flips. The model holds these small moments at a fixed size, so its magnons may be far off.", "The response is on a k-mesh of 1,089 points, with a smearing of 0.1 eV.", "A metal's distant couplings converge slowly. In our test on 142 metals of up to 16 atoms, by the force theorem, a k-mesh 1.5 times as fine, with the couplings faded out by 36 Å, changed the mean-field temperature by a median 1%. It changed those stiffnesses and magnon speeds that we would give as values by a median 3%, and one in ten by over 14%, and it reversed the order's stability against small turns in 9 of the metals."]}, "run_times": {"this_property": ["r²SCAN single point (8 atoms, 128 k-points, spin-polarised, light settings): 9 s on 4 vCPUs (AMD EPYC).", "r²SCAN single point with exchange couplings (8 atoms, 1,089 k-points, spin-polarised): 4.1 min on 16 vCPUs (Intel Xeon).", "UppASD, classical Heisenberg Monte Carlo temperature scan with the model's ground state and spin waves (2 spins and 990 couplings per cell, supercells of some thousands of spins): 12 min on 2 vCPUs (AMD EPYC).", "Together these used 91 vCPU-minutes."]}}